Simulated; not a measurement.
{"formula": "Ca4MgIn5", "space_group": "P4/mmm", "property": "optical response and colour of a metal", "method": {"name": "r²SCAN", "program": "dft", "known_error": "In our tests on 21 metals, its reflectance near 633 nm missed the measured one by 4 percentage points in the median, but by 19 to 28 in copper, TiN and AuAl₂, and in an earlier test by 38 in VN."}, "notes": ["The spectrum is that of independent particles, without local fields or spin–orbit coupling. The free electrons' damping isn't calculated, but taken as 0.1 eV. The transitions between bands are smeared by 0.1 eV, and their lifetimes, which would smooth peaks and dips, are left out.", "A reflectance is a flat surface's at normal incidence, and the colour is that of its mirror reflection in daylight. They and ε are means over polarisations. The film is free-standing and has that mean ε, and the sunlight is AM1.5G. The sphere is far smaller than the wavelength, and a value for a range is a mean over photon energy. The dip is the lowest clear local minimum from 390 to 750 nm, and its place is only rough.", "The lowest plasmon is taken as the first energy at which ε₁ rises through zero with an ε₂ under 2, or under 5 if that zero is sharp. The strongest peak of energy loss can lie far higher. Over 8 eV ε₁ often grazes zero, so the plasmon can be many eV wide, and another zero could have counted. Its energy hasn't been tested against measurement."], "structure": {"cell": {"a": 3.726, "c": 19.491}, "sites": [["Ca", "2g", 0, 0, 0.1907], ["Ca", "2g", 0, 0, 0.3979], ["Mg", "1a", 0, 0, 0], ["In", "1d", 0.5, 0.5, 0.5], ["In", "2h", 0.5, 0.5, 0.0846], ["In", "2h", 0.5, 0.5, 0.2962]], "relaxed_in": "r²SCAN", "starting_structure": "a calculated one from the Alexandria database"}, "values": {"unscreened_plasma_energy_of_free_electrons_eV": 5.81, "least_unscreened_plasma_energy_over_polarisations_eV": 4.93, "polarisation_of_plasmon_and_onset": "across c", "lowest_plasmon_eV": 11.36, "interband_onset_eV": null, "reflectance_percent": {"450 nm": 58, "550 nm": 60, "633 nm": 70, "650 nm": 71}, "permittivity_at_633_nm": {"ε1": -12, "ε2": 11}, "dip_in_reflectance": {"wavelength_nm": 510, "reflectance_percent": 53}, "interband_ε2": {"0.5 eV": 71, "0.75 eV": 33, "1 eV": 25, "1.25 eV": 21, "1.5 eV": 20, "2 eV": 10, "3 eV": 9.3, "5 eV": 4.1}, "plasmonic_quality_−ε1/ε2_at_633_nm": 1.0, "colour_CIELAB": {"L*": 82, "a*": 9, "b*": 3, "C*": 9}, "sunlight_absorbed_by_an_opaque_piece_percent": 29, "daylight_through_a_10_nm_film_percent": 37, "width_of_hyperbolic_range_eV": 0.0, "absorption_of_a_small_sphere_in_water_um2_per_um3": {"400 to 700 nm": 22, "700 to 1350 nm": 4.2}, "mean_interband_ε2_from_800_to_2500_nm": 30}, "ground_state": {"method": "r²SCAN", "program": "dft", "energy_above_hull_meV_per_atom": 46, "magnetic_order": "none"}, "notes_on_the_results": {"notes": ["The free electrons' plasma energy is 5.81 eV (6.2 across c and 4.9 along c). The plasmon is given for light polarised across c, where the crystal conducts best. With the transitions between bands, the lowest plasmon lies at 11.36 eV, where that polarisation's ε₁ rises through zero and ε₂, with the free electrons' part, is 0.21.", "Up to 8 eV, the mean ε₂ of the transitions between bands has a local peak of 12 at 2.6 eV. For light polarised across c, the ε₂ of the transitions between bands is already over 1 at 0.3 eV, the lowest energy that is looked at, so no onset is given. A clear window, in which it stays under 1 just above the plasmon, is looked for only where the plasmon lies under 5 eV.", "At 633 nm, depending on the polarisation, it reflects 71% across c and 68% along c, a contrast of 3 points.", "Between 0.5 and 5 eV, a small sphere of it in water absorbs with its most prominent peak at 2.32 eV, where its cross-section for each volume is 26 μm² per μm³ and ε is −5.3 + 8.2i for the polarisation that absorbs most. By 5 eV that cross-section has risen further, to 129. The sphere's plasmon needs ε₁ near −3.5 and a small ε₂."]}, "run_times": {"this_property": ["r²SCAN single point with independent-particle optics (10 atoms, 256 k-points, 128-point k-mesh for the optics, 157 bands, k·p interpolation between the k-points): 2.2 min on 4 vCPUs (AMD EPYC)."]}}